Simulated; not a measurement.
{"material": "amorphous Sr₀.₈Dy₀.₂O₁.₁ on GaN", "family": "amorphous insulators on GaN and silicon carbide", "design": {"channel": "GaN", "host": "Sr", "guest": "Dy", "share": 0.2, "nitrogen": 0}, "what": "one periodic stack of amorphous Sr₀.₈Dy₀.₂O₁.₁ and GaN(0001), with two interfaces", "formula": "Dy10Ga120Sr40H18N120O64", "method": "Quenched from the melt with the learned potential PET-MAD, and partly relaxed in r²SCAN (our DFT code) with the channel's inner planes held. The barriers use this stack's line-up, HSE06 edges for the channel, and dielectric-dependent PBE0 edges for the vibrating glass. The channel is two mirrored halves, whose backs are capped with hydrogen and face each other across a gap.", "check_against_measurements": {"summary": "Barriers for holes were compared with 18 photoemission values from three groups, mostly of simple oxides on GaN. A change of insulator within one group's values was 0.63 eV off, against 1.03 eV for predicting no change, but among the metal oxides alone it was hardly better than predicting no change. Barriers for electrons failed the same check (1.6 eV off, no better than no change), and oxynitrides, the interface's own dipole and the other properties are unchecked.", "properties": {"barrier for holes": {"bar": "missed, with an error in a change of 0.63 eV, where 0.5 was allowed and predicting no change gives 1.03", "least_change_taken_as_resolved": "0.65 eV"}}, "failed": {"barrier for electrons": "an error in a change of 1.63 eV, against a bar of 0.50 and 1.60 for predicting no change"}}, "known_limit": "Against 12 measured cases on GaN and SiC, ten of this method's conduction edges were within about 0.8 eV, as often high as low. MgO's was about 3 eV too low, and that of an oxide of Al and Ti 1.5 eV too high. So a change in the barrier for electrons between insulators was no better than predicting none. Where our DFT code holds a lanthanide's 4f shell in the core, it uses pslibrary's PAW files with an added f projector. That projector was set by agreement with VASP, so a repeat in VASP isn't wholly independent.", "caveats": ["The learned potential treated Dy as Y. DFT has Dy with its 4f shell in the core, so the edges leave out any 4f levels.", "By our own rule, a cell is partly crystallised if its cations' strongest Bragg peak is over half a perfect crystal's. Glassy ones have 0.15 to 0.4 of it, and some lie between.", "The hybrid's gaps of these glasses can miss those of real films by about 2 eV either way. Silica's is 9.9 eV against a measured 8.9 (Afanas'ev and Stesmans, 2000), and MgO's barriers on GaN are 2.3 eV for holes and 0.1 for electrons, against a measured 1.2 and 2.8 (Supardan and colleagues, 2019)."], "quench_ps": 13.8, "partly_crystallised": false, "strongest_bragg_peak_of_the_cations": 0.194, "barriers_ev": {"electrons": 1.352, "holes": 0.04}, "r2scan_gap_at_one_k_point_ev": 1.432, "largest_force_left_ev_angstrom": 0.137, "structure_from_learned_potential": {"lattice_angstrom": [[9.567, 5.524, 0.0], [-9.567, 5.524, 0.0], [0.0, 0.0, 51.439]], "sites_fractional": [["Ga", 0.9999, 0.4979, 0.5324], ["Ga", 0.1666, 0.8282, 0.5491], ["Ga", 0.9964, 0.9976, 0.5481], ["Ga", 0.171, 0.3529, 0.5451], ["Ga", 0.3185, 0.6459, 0.5445], ["Ga", 0.3345, 0.1715, 0.5483], ["Ga", 0.506, 0.498, 0.5361], ["Ga", 0.6471, 0.8095, 0.5469], ["Ga", 0.5054, 0.9945, 0.5491], ["Ga", 0.6711, 0.3278, 0.5464], ["Ga", 0.8395, 0.6661, 0.5475], ["Ga", 0.8339, 0.1628, 0.548], ["N", 0.167, 0.6678, 0.5313], ["N", 0.335, 0.0002, 0.5363], ["N", 0.1648, 0.1742, 0.5357], ["N", 0.3408, 0.4977, 0.5296], ["N", 0.4869, 0.8203, 0.534], ["N", 0.5041, 0.329, 0.5328], ["N", 0.6745, 0.6636, 0.5318], ["N", 0.822, 0.9874, 0.5353], ["N", 0.6679, 0.161, 0.5336], ["N", 0.8318, 0.498, 0.5317], ["N", 0.0045, 0.8343, 0.5344], ["N", 0.998, 0.3283, 0.5313], ["Ga", 0.1709, 0.6721, 0.4934], ["Ga", 0.3342, 0.9999, 0.497], ["Ga", 0.1664, 0.1668, 0.4964], ["Ga", 0.3325, 0.4999, 0.4925], ["Ga", 0.4993, 0.8331, 0.4958], ["Ga", 0.4998, 0.3292, 0.4942], ["Ga", 0.6705, 0.6699, 0.4939], ["Ga", 0.832, 0.9981, 0.4966], ["Ga", 0.6668, 0.1649, 0.4959], ["Ga", 0.8284, 0.5001, 0.4937], ["Ga", 0.0014, 0.834, 0.4962], ["Ga", 0.999, 0.3276, 0.4933], ["N", 0.0, 0.5, 0.4825], ["N", 0.1667, 0.8333, 0.4825], ["N", 0.0, 0.0, 0.4825], ["N", 0.1667, 0.3333, 0.4825], ["N", 0.3333, 0.6667, 0.4825], ["N", 0.3333, 0.1667, 0.4825], ["N", 0.5, 0.5, 0.4825], ["N", 0.6667, 0.8333, 0.4825], ["N", 0.5, 0.0, 0.4825], ["N", 0.6667, 0.3333, 0.4825], ["N", 0.8333, 0.6667, 0.4825], ["N", 0.8333, 0.1667, 0.4825], ["Ga", 0.0, 0.5, 0.4445], ["Ga", 0.1667, 0.8333, 0.4445], ["Ga", 0.0, 0.0, 0.4445], ["Ga", 0.1667, 0.3333, 0.4445], ["Ga", 0.3333, 0.6667, 0.4445], ["Ga", 0.3333, 0.1667, 0.4445], ["Ga", 0.5, 0.5, 0.4445], ["Ga", 0.6667, 0.8333, 0.4445], ["Ga", 0.5, 0.0, 0.4445], ["Ga", 0.6667, 0.3333, 0.4445], ["Ga", 0.8333, 0.6667, 0.4445], ["Ga", 0.8333, 0.1667, 0.4445], ["N", 0.1667, 0.6667, 0.432], ["N", 0.3333, 1.0, 0.432], ["N", 0.1667, 0.1667, 0.432], ["N", 0.3333, 0.5, 0.432], ["N", 0.5, 0.8333, 0.432], ["N", 0.5, 0.3333, 0.432], ["N", 0.6667, 0.6667, 0.432], ["N", 0.8333, 1.0, 0.432], ["N", 0.6667, 0.1667, 0.432], ["N", 0.8333, 0.5, 0.432], ["N", 0.0, 0.8333, 0.432], ["N", 1.0, 0.3333, 0.432], ["Ga", 0.1667, 0.6667, 0.394], ["Ga", 0.3333, 1.0, 0.394], ["Ga", 0.1667, 0.1667, 0.394], ["Ga", 0.3333, 0.5, 0.394], ["Ga", 0.5, 0.8333, 0.394], ["Ga", 0.5, 0.3333, 0.394], ["Ga", 0.6667, 0.6667, 0.394], ["Ga", 0.8333, 1.0, 0.394], ["Ga", 0.6667, 0.1667, 0.394], ["Ga", 0.8333, 0.5, 0.394], ["Ga", 0.0, 0.8333, 0.394], ["Ga", 1.0, 0.3333, 0.394], ["N", 0.0, 0.5, 0.3815], ["N", 0.1667, 0.8333, 0.3815], ["N", 0.0, 0.0, 0.3815], ["N", 0.1667, 0.3333, 0.3815], ["N", 0.3333, 0.6667, 0.3815], ["N", 0.3333, 0.1667, 0.3815], ["N", 0.5, 0.5, 0.3815], ["N", 0.6667, 0.8333, 0.3815], ["N", 0.5, 0.0, 0.3815], ["N", 0.6667, 0.3333, 0.3815], ["N", 0.8333, 0.6667, 0.3815], ["N", 0.8333, 0.1667, 0.3815], ["Ga", 0.0, 0.5, 0.3435], ["Ga", 0.1667, 0.8333, 0.3435], ["Ga", 0.0, 0.0, 0.3435], ["Ga", 0.1667, 0.3333, 0.3435], ["Ga", 0.3333, 0.6667, 0.3435], ["Ga", 0.3333, 0.1667, 0.3435], ["Ga", 0.5, 0.5, 0.3435], ["Ga", 0.6667, 0.8333, 0.3435], ["Ga", 0.5, 0.0, 0.3435], ["Ga", 0.6667, 0.3333, 0.3435], ["Ga", 0.8333, 0.6667, 0.3435], ["Ga", 0.8333, 0.1667, 0.3435], ["N", 0.1667, 0.6667, 0.331], ["N", 0.3333, 1.0, 0.331], ["N", 0.1667, 0.1667, 0.331], ["N", 0.3333, 0.5, 0.331], ["N", 0.5, 0.8333, 0.331], ["N", 0.5, 0.3333, 0.331], ["N", 0.6667, 0.6667, 0.331], ["N", 0.8333, 1.0, 0.331], ["N", 0.6667, 0.1667, 0.331], ["N", 0.8333, 0.5, 0.331], ["N", 0.0, 0.8333, 0.331], ["N", 1.0, 0.3333, 0.331], ["H", 0.3333, 1.0, 0.3112], ["H", 0.1667, 0.1667, 0.3112], ["H", 0.3333, 0.5, 0.3112], ["H", 0.5, 0.8333, 0.3112], ["H", 0.6667, 0.6667, 0.3112], ["H", 0.6667, 0.1667, 0.3112], ["H", 0.8333, 0.5, 0.3112], ["H", 0.0, 0.8333, 0.3112], ["H", 1.0, 0.3333, 0.3112], ["Ga", 0.0083, 0.5047, 0.9953], ["Ga", 0.1604, 0.8298, 0.0064], ["Ga", 0.0111, 0.0045, 0.9989], ["Ga", 0.1671, 0.3373, 0.9955], ["Ga", 0.3415, 0.6718, 0.9993], ["Ga", 0.3335, 0.1635, 0.0047], ["Ga", 0.4931, 0.4869, 0.0006], ["Ga", 0.6705, 0.844, 0.9995], ["Ga", 0.4992, 0.0103, 0.9987], ["Ga", 0.6732, 0.3312, 0.0068], ["Ga", 0.823, 0.6685, 0.9958], ["Ga", 0.8339, 0.1697, 0.0005], ["N", 0.1702, 0.6673, 0.0118], ["N", 0.327, 0.9958, 0.0139], ["N", 0.1726, 0.1747, 0.0121], ["N", 0.3317, 0.499, 0.0119], ["N", 0.5034, 0.8445, 0.0119], ["N", 0.5026, 0.3272, 0.0139], ["N", 0.6588, 0.6655, 0.0113], ["N", 0.8422, 0.0043, 0.0119], ["N", 0.666, 0.1642, 0.015], ["N", 0.8374, 0.506, 0.0095], ["N", 0.9921, 0.8274, 0.0124], ["N", 0.0031, 0.3395, 0.0113], ["Ga", 0.1672, 0.6644, 0.0506], ["Ga", 0.3343, 0.9998, 0.052], ["Ga", 0.1657, 0.1685, 0.0504], ["Ga", 0.3319, 0.499, 0.0498], ["Ga", 0.5008, 0.8347, 0.0499], ["Ga", 0.5, 0.3337, 0.0522], ["Ga", 0.6658, 0.6671, 0.0496], ["Ga", 0.8343, 0.0005, 0.0501], ["Ga", 0.6668, 0.1645, 0.052], ["Ga", 0.8372, 0.5039, 0.0499], ["Ga", 0.9969, 0.8327, 0.0508], ["Ga", 0.0013, 0.3347, 0.0493], ["N", 0.0, 0.5, 0.0629], ["N", 0.1667, 0.8333, 0.0629], ["N", 0.0, 0.0, 0.0629], ["N", 0.1667, 0.3333, 0.0629], ["N", 0.3333, 0.6667, 0.0629], ["N", 0.3333, 0.1667, 0.0629], ["N", 0.5, 0.5, 0.0629], ["N", 0.6667, 0.8333, 0.0629], ["N", 0.5, 0.0, 0.0629], ["N", 0.6667, 0.3333, 0.0629], ["N", 0.8333, 0.6667, 0.0629], ["N", 0.8333, 0.1667, 0.0629], ["Ga", 0.0, 0.5, 0.101], ["Ga", 0.1667, 0.8333, 0.101], ["Ga", 0.0, 0.0, 0.101], ["Ga", 0.1667, 0.3333, 0.101], ["Ga", 0.3333, 0.6667, 0.101], ["Ga", 0.3333, 0.1667, 0.101], ["Ga", 0.5, 0.5, 0.101], ["Ga", 0.6667, 0.8333, 0.101], ["Ga", 0.5, 0.0, 0.101], ["Ga", 0.6667, 0.3333, 0.101], ["Ga", 0.8333, 0.6667, 0.101], ["Ga", 0.8333, 0.1667, 0.101], ["N", 0.1667, 0.6667, 0.1134], ["N", 0.3333, 1.0, 0.1134], ["N", 0.1667, 0.1667, 0.1134], ["N", 0.3333, 0.5, 0.1134], ["N", 0.5, 0.8333, 0.1134], ["N", 0.5, 0.3333, 0.1134], ["N", 0.6667, 0.6667, 0.1134], ["N", 0.8333, 1.0, 0.1134], ["N", 0.6667, 0.1667, 0.1134], ["N", 0.8333, 0.5, 0.1134], ["N", 0.0, 0.8333, 0.1134], ["N", 1.0, 0.3333, 0.1134], ["Ga", 0.1667, 0.6667, 0.1515], ["Ga", 0.3333, 1.0, 0.1515], ["Ga", 0.1667, 0.1667, 0.1515], ["Ga", 0.3333, 0.5, 0.1515], ["Ga", 0.5, 0.8333, 0.1515], ["Ga", 0.5, 0.3333, 0.1515], ["Ga", 0.6667, 0.6667, 0.1515], ["Ga", 0.8333, 1.0, 0.1515], ["Ga", 0.6667, 0.1667, 0.1515], ["Ga", 0.8333, 0.5, 0.1515], ["Ga", 0.0, 0.8333, 0.1515], ["Ga", 1.0, 0.3333, 0.1515], ["N", 0.0, 0.5, 0.1639], ["N", 0.1667, 0.8333, 0.1639], ["N", 0.0, 0.0, 0.1639], ["N", 0.1667, 0.3333, 0.1639], ["N", 0.3333, 0.6667, 0.1639], ["N", 0.3333, 0.1667, 0.1639], ["N", 0.5, 0.5, 0.1639], ["N", 0.6667, 0.8333, 0.1639], ["N", 0.5, 0.0, 0.1639], ["N", 0.6667, 0.3333, 0.1639], ["N", 0.8333, 0.6667, 0.1639], ["N", 0.8333, 0.1667, 0.1639], ["Ga", 0.0, 0.5, 0.202], ["Ga", 0.1667, 0.8333, 0.202], ["Ga", 0.0, 0.0, 0.202], ["Ga", 0.1667, 0.3333, 0.202], ["Ga", 0.3333, 0.6667, 0.202], ["Ga", 0.3333, 0.1667, 0.202], ["Ga", 0.5, 0.5, 0.202], ["Ga", 0.6667, 0.8333, 0.202], ["Ga", 0.5, 0.0, 0.202], ["Ga", 0.6667, 0.3333, 0.202], ["Ga", 0.8333, 0.6667, 0.202], ["Ga", 0.8333, 0.1667, 0.202], ["N", 0.1667, 0.6667, 0.2144], ["N", 0.3333, 1.0, 0.2144], ["N", 0.1667, 0.1667, 0.2144], ["N", 0.3333, 0.5, 0.2144], ["N", 0.5, 0.8333, 0.2144], ["N", 0.5, 0.3333, 0.2144], ["N", 0.6667, 0.6667, 0.2144], ["N", 0.8333, 1.0, 0.2144], ["N", 0.6667, 0.1667, 0.2144], ["N", 0.8333, 0.5, 0.2144], ["N", 0.0, 0.8333, 0.2144], ["N", 1.0, 0.3333, 0.2144], ["H", 0.3333, 1.0, 0.2342], ["H", 0.1667, 0.1667, 0.2342], ["H", 0.3333, 0.5, 0.2342], ["H", 0.5, 0.8333, 0.2342], ["H", 0.6667, 0.6667, 0.2342], ["H", 0.6667, 0.1667, 0.2342], ["H", 0.8333, 0.5, 0.2342], ["H", 0.0, 0.8333, 0.2342], ["H", 1.0, 0.3333, 0.2342], ["O", 0.8762, 0.1924, 0.5824], ["O", 0.3634, 0.8615, 0.7169], ["O", 0.3958, 0.7221, 0.6555], ["O", 0.2118, 0.5027, 0.5715], ["O", 0.8698, 0.0904, 0.9218], ["O", 0.6792, 0.8588, 0.9633], ["Sr", 0.7648, 0.9432, 0.6011], ["Sr", 0.4076, 0.1679, 0.8708], ["O", 0.501, 0.5427, 0.7057], ["Sr", 0.9696, 0.4957, 0.5899], ["O", 0.0457, 0.8597, 0.7045], ["O", 0.7948, 0.1809, 0.9673], ["Sr", 0.1178, 0.8231, 0.8038], ["O", 0.8909, 0.4827, 0.8151], ["O", 0.4798, 0.4364, 0.966], ["O", 0.2525, 0.6331, 0.8278], ["O", 0.9557, 0.9055, 0.8367], ["Sr", 0.4223, 0.8834, 0.8317], ["O", 0.5933, 0.6054, 0.844], ["Sr", 0.0898, 0.4692, 0.7951], ["Sr", 0.9177, 0.6167, 0.9279], ["O", 0.2493, 0.9543, 0.8423], ["O", 0.404, 0.1741, 0.6978], ["Dy", 0.9554, 0.3072, 0.9396], ["Sr", 0.7342, 0.8039, 0.8161], ["Sr", 0.3356, 0.7436, 0.761], ["O", 0.3746, 0.6812, 0.9645], ["Sr", 0.2493, 0.0168, 0.7317], ["O", 0.1783, 0.0415, 0.6351], ["O", 0.4941, 0.3678, 0.9027], ["Dy", 0.7058, 0.4825, 0.835], ["O", 0.1237, 0.4272, 0.9085], ["O", 0.7529, 0.2828, 0.701], ["Sr", 0.9947, 0.0016, 0.6718], ["O", 0.1723, 0.0539, 0.789], ["Sr", 0.6637, 0.0449, 0.7705], ["O", 0.5374, 0.9899, 0.584], ["O", 0.0708, 0.5901, 0.68], ["O", 0.3633, 0.4487, 0.6258], ["Sr", 0.592, 0.6328, 0.6589], ["Sr", 0.2891, 0.318, 0.7119], ["Dy", 0.8187, 0.5004, 0.7756], ["O", 0.105, 0.2601, 0.6811], ["Sr", 0.2624, 0.3182, 0.9167], ["O", 0.0582, 0.9983, 0.9655], ["Sr", 0.6304, 0.6082, 0.8885], ["O", 0.0669, 0.6447, 0.7669], ["Dy", 0.1556, 0.1089, 0.8321], ["O", 0.6448, 0.4603, 0.6437], ["O", 0.0418, 0.5369, 0.9601], ["O", 0.4813, 0.0742, 0.9673], ["O", 0.0781, 0.1144, 0.7347], ["O", 0.6307, 0.2661, 0.8452], ["Sr", 0.9227, 0.2081, 0.716], ["Sr", 0.0472, 0.835, 0.875], ["O", 0.3545, 0.2107, 0.5831], ["Sr", 0.9237, 0.0793, 0.8782], ["Sr", 0.7056, 0.2017, 0.6121], ["O", 0.2859, 0.4721, 0.771], ["Sr", 0.9852, 0.8236, 0.6122], ["O", 0.385, 0.2681, 0.7547], ["Sr", 0.8355, 0.4471, 0.6645], ["O", 0.3879, 0.2723, 0.8235], ["O", 0.8103, 0.8446, 0.6385], ["O", 0.864, 0.8092, 0.9061], ["O", 0.5907, 0.7306, 0.58], ["Dy", 0.5398, 0.6404, 0.9506], ["Sr", 0.1649, 0.4642, 0.657], ["Sr", 0.3613, 0.4775, 0.8237], ["O", 0.6962, 0.3475, 0.5811], ["Sr", 0.5273, 0.7737, 0.7079], ["O", 0.9431, 0.3988, 0.6297], ["O", 0.5869, 0.7958, 0.755], ["O", 0.8379, 0.6424, 0.5822], ["Sr", 0.0736, 0.5193, 0.8675], ["O", 0.1643, 0.1378, 0.8768], ["O", 0.1479, 0.3313, 0.9606], ["Dy", 0.1372, 0.225, 0.7723], ["O", 0.7967, 0.6821, 0.9609], ["O", 0.8892, 0.2688, 0.8662], ["Sr", 0.866, 0.8683, 0.7328], ["O", 0.4411, 0.6269, 0.9152], ["O", 0.7674, 0.9644, 0.7029], ["Sr", 0.0058, 0.6421, 0.7207], ["O", 0.3862, 0.9523, 0.7855], ["Sr", 0.5959, 0.4806, 0.5995], ["Sr", 0.5601, 0.2852, 0.9401], ["Sr", 0.4099, 0.2481, 0.6536], ["O", 0.1384, 0.7028, 0.9028], ["O", 0.1667, 0.7882, 0.5841], ["Sr", 0.8066, 0.2235, 0.823], ["O", 0.6608, 0.9768, 0.8152], ["Sr", 0.3486, 0.0097, 0.6053], ["O", 0.7796, 0.581, 0.7387], ["O", 0.5539, 0.1224, 0.902], ["Sr", 0.1691, 0.2177, 0.6058], ["O", 0.8243, 0.541, 0.8726], ["O", 0.6484, 0.2752, 0.7729], ["Sr", 0.2503, 0.8173, 0.6741], ["O", 0.1095, 0.2684, 0.8162], ["O", 0.7065, 0.5853, 0.7948], ["O", 0.5097, 0.102, 0.6428], ["O", 0.8006, 0.3698, 0.9252], ["Dy", 0.2368, 0.6211, 0.9288], ["Sr", 0.6172, 0.016, 0.937], ["Sr", 0.5339, 0.5531, 0.7578], ["O", 0.9301, 0.2278, 0.7675], ["Dy", 0.8798, 0.9184, 0.9417], ["O", 0.9921, 0.9939, 0.5835], ["Sr", 0.5657, 0.0732, 0.6859], ["Dy", 0.4244, 0.1757, 0.7896], ["Sr", 0.6024, 0.3414, 0.7252], ["Sr", 0.3862, 0.6614, 0.6078], ["Dy", 0.7336, 0.3024, 0.8849]]}, "structure_after_r2scan": {"lattice_angstrom": [[9.567, 5.524, 0.0], [-9.567, 5.524, 0.0], [0.0, 0.0, 51.439]], "sites_fractional": [["Ga", 0.0005, 0.4983, 0.5338], ["Ga", 0.1658, 0.8291, 0.5493], ["Ga", 0.9953, 0.9984, 0.5483], ["Ga", 0.1698, 0.3529, 0.5451], ["Ga", 0.3181, 0.647, 0.5444], ["Ga", 0.3333, 0.1722, 0.5484], ["Ga", 0.5051, 0.4993, 0.5371], ["Ga", 0.6471, 0.8105, 0.5468], ["Ga", 0.5043, 0.9954, 0.5493], ["Ga", 0.6693, 0.3286, 0.5469], ["Ga", 0.8387, 0.6676, 0.5477], ["Ga", 0.833, 0.1645, 0.5483], ["N", 0.1665, 0.6688, 0.5313], ["N", 0.3342, 0.001, 0.5363], ["N", 0.1638, 0.1743, 0.5356], ["N", 0.34, 0.4983, 0.5298], ["N", 0.4868, 0.8216, 0.534], ["N", 0.503, 0.3302, 0.5329], ["N", 0.6738, 0.6641, 0.5317], ["N", 0.8214, 0.989, 0.5353], ["N", 0.6668, 0.1622, 0.5338], ["N", 0.8324, 0.4989, 0.5322], ["N", 0.0037, 0.8355, 0.5344], ["N", 0.9971, 0.3284, 0.5313], ["Ga", 0.1703, 0.6717, 0.4936], ["Ga", 0.334, 0.9999, 0.4973], ["Ga", 0.1661, 0.1669, 0.4966], ["Ga", 0.3328, 0.4999, 0.4928], ["Ga", 0.499, 0.8333, 0.4959], ["Ga", 0.4998, 0.3297, 0.4946], ["Ga", 0.6703, 0.6696, 0.4941], ["Ga", 0.8317, 0.9983, 0.4968], ["Ga", 0.6666, 0.1651, 0.4961], ["Ga", 0.8289, 0.5002, 0.4943], ["Ga", 0.0014, 0.8343, 0.4964], ["Ga", 0.9988, 0.3282, 0.4936], ["N", 0.0, 0.5, 0.4825], ["N", 0.1667, 0.8333, 0.4825], ["N", 0.0, 0.0, 0.4825], ["N", 0.1667, 0.3333, 0.4825], ["N", 0.3333, 0.6667, 0.4825], ["N", 0.3333, 0.1667, 0.4825], ["N", 0.5, 0.5, 0.4825], ["N", 0.6667, 0.8333, 0.4825], ["N", 0.5, 0.0, 0.4825], ["N", 0.6667, 0.3333, 0.4825], ["N", 0.8333, 0.6667, 0.4825], ["N", 0.8333, 0.1667, 0.4825], ["Ga", 0.0, 0.5, 0.4445], ["Ga", 0.1667, 0.8333, 0.4445], ["Ga", 0.0, 0.0, 0.4445], ["Ga", 0.1667, 0.3333, 0.4445], ["Ga", 0.3333, 0.6667, 0.4445], ["Ga", 0.3333, 0.1667, 0.4445], ["Ga", 0.5, 0.5, 0.4445], ["Ga", 0.6667, 0.8333, 0.4445], ["Ga", 0.5, 0.0, 0.4445], ["Ga", 0.6667, 0.3333, 0.4445], ["Ga", 0.8333, 0.6667, 0.4445], ["Ga", 0.8333, 0.1667, 0.4445], ["N", 0.1667, 0.6667, 0.432], ["N", 0.3333, 1.0, 0.432], ["N", 0.1667, 0.1667, 0.432], ["N", 0.3333, 0.5, 0.432], ["N", 0.5, 0.8333, 0.432], ["N", 0.5, 0.3333, 0.432], ["N", 0.6667, 0.6667, 0.432], ["N", 0.8333, 1.0, 0.432], ["N", 0.6667, 0.1667, 0.432], ["N", 0.8333, 0.5, 0.432], ["N", 0.0, 0.8333, 0.432], ["N", 1.0, 0.3333, 0.432], ["Ga", 0.1667, 0.6667, 0.394], ["Ga", 0.3333, 1.0, 0.394], ["Ga", 0.1667, 0.1667, 0.394], ["Ga", 0.3333, 0.5, 0.394], ["Ga", 0.5, 0.8333, 0.394], ["Ga", 0.5, 0.3333, 0.394], ["Ga", 0.6667, 0.6667, 0.394], ["Ga", 0.8333, 1.0, 0.394], ["Ga", 0.6667, 0.1667, 0.394], ["Ga", 0.8333, 0.5, 0.394], ["Ga", 0.0, 0.8333, 0.394], ["Ga", 1.0, 0.3333, 0.394], ["N", 0.0, 0.5, 0.3815], ["N", 0.1667, 0.8333, 0.3815], ["N", 0.0, 0.0, 0.3815], ["N", 0.1667, 0.3333, 0.3815], ["N", 0.3333, 0.6667, 0.3815], ["N", 0.3333, 0.1667, 0.3815], ["N", 0.5, 0.5, 0.3815], ["N", 0.6667, 0.8333, 0.3815], ["N", 0.5, 0.0, 0.3815], ["N", 0.6667, 0.3333, 0.3815], ["N", 0.8333, 0.6667, 0.3815], ["N", 0.8333, 0.1667, 0.3815], ["Ga", 0.0, 0.5, 0.3435], ["Ga", 0.1667, 0.8333, 0.3435], ["Ga", 0.0, 0.0, 0.3435], ["Ga", 0.1667, 0.3333, 0.3435], ["Ga", 0.3333, 0.6667, 0.3435], ["Ga", 0.3333, 0.1667, 0.3435], ["Ga", 0.5, 0.5, 0.3435], ["Ga", 0.6667, 0.8333, 0.3435], ["Ga", 0.5, 0.0, 0.3435], ["Ga", 0.6667, 0.3333, 0.3435], ["Ga", 0.8333, 0.6667, 0.3435], ["Ga", 0.8333, 0.1667, 0.3435], ["N", 0.1667, 0.6667, 0.331], ["N", 0.3333, 1.0, 0.331], ["N", 0.1667, 0.1667, 0.331], ["N", 0.3333, 0.5, 0.331], ["N", 0.5, 0.8333, 0.331], ["N", 0.5, 0.3333, 0.331], ["N", 0.6667, 0.6667, 0.331], ["N", 0.8333, 1.0, 0.331], ["N", 0.6667, 0.1667, 0.331], ["N", 0.8333, 0.5, 0.331], ["N", 0.0, 0.8333, 0.331], ["N", 1.0, 0.3333, 0.331], ["H", 0.3333, 1.0, 0.3112], ["H", 0.1667, 0.1667, 0.3112], ["H", 0.3333, 0.5, 0.3112], ["H", 0.5, 0.8333, 0.3112], ["H", 0.6667, 0.6667, 0.3112], ["H", 0.6667, 0.1667, 0.3112], ["H", 0.8333, 0.5, 0.3112], ["H", 0.0, 0.8333, 0.3112], ["H", 1.0, 0.3333, 0.3112], ["Ga", 0.0079, 0.5049, 0.9953], ["Ga", 0.1584, 0.8279, 0.0067], ["Ga", 0.0177, 0.0071, 0.9985], ["Ga", 0.1666, 0.333, 0.9965], ["Ga", 0.3399, 0.6699, 0.9996], ["Ga", 0.3486, 0.1631, 0.9991], ["Ga", 0.4918, 0.4884, 0.0003], ["Ga", 0.6724, 0.8466, 0.9995], ["Ga", 0.497, 0.0157, 0.0015], ["Ga", 0.6664, 0.325, 0.0041], ["Ga", 0.8214, 0.6679, 0.9957], ["Ga", 0.8335, 0.1729, 0.9992], ["N", 0.1696, 0.6662, 0.012], ["N", 0.323, 0.9921, 0.0149], ["N", 0.1822, 0.1734, 0.0111], ["N", 0.3305, 0.4988, 0.0123], ["N", 0.5035, 0.8461, 0.0115], ["N", 0.5038, 0.332, 0.014], ["N", 0.6587, 0.6682, 0.0112], ["N", 0.8457, 0.0086, 0.0111], ["N", 0.668, 0.1645, 0.0154], ["N", 0.8343, 0.5028, 0.0088], ["N", 0.9907, 0.8269, 0.0123], ["N", 0.0022, 0.339, 0.0114], ["Ga", 0.167, 0.6643, 0.0505], ["Ga", 0.3331, 0.0005, 0.052], ["Ga", 0.1694, 0.1689, 0.0492], ["Ga", 0.3318, 0.4986, 0.0498], ["Ga", 0.5008, 0.8352, 0.0498], ["Ga", 0.4996, 0.3333, 0.0514], ["Ga", 0.6653, 0.6668, 0.0494], ["Ga", 0.8356, 0.0021, 0.0495], ["Ga", 0.6676, 0.166, 0.0521], ["Ga", 0.8354, 0.5022, 0.0491], ["Ga", 0.9963, 0.8327, 0.0506], ["Ga", 0.001, 0.3345, 0.0491], ["N", 0.0, 0.5, 0.0629], ["N", 0.1667, 0.8333, 0.0629], ["N", 0.0, 0.0, 0.0629], ["N", 0.1667, 0.3333, 0.0629], ["N", 0.3333, 0.6667, 0.0629], ["N", 0.3333, 0.1667, 0.0629], ["N", 0.5, 0.5, 0.0629], ["N", 0.6667, 0.8333, 0.0629], ["N", 0.5, 0.0, 0.0629], ["N", 0.6667, 0.3333, 0.0629], ["N", 0.8333, 0.6667, 0.0629], ["N", 0.8333, 0.1667, 0.0629], ["Ga", 0.0, 0.5, 0.101], ["Ga", 0.1667, 0.8333, 0.101], ["Ga", 0.0, 0.0, 0.101], ["Ga", 0.1667, 0.3333, 0.101], ["Ga", 0.3333, 0.6667, 0.101], ["Ga", 0.3333, 0.1667, 0.101], ["Ga", 0.5, 0.5, 0.101], ["Ga", 0.6667, 0.8333, 0.101], ["Ga", 0.5, 0.0, 0.101], ["Ga", 0.6667, 0.3333, 0.101], ["Ga", 0.8333, 0.6667, 0.101], ["Ga", 0.8333, 0.1667, 0.101], ["N", 0.1667, 0.6667, 0.1134], ["N", 0.3333, 1.0, 0.1134], ["N", 0.1667, 0.1667, 0.1134], ["N", 0.3333, 0.5, 0.1134], ["N", 0.5, 0.8333, 0.1134], ["N", 0.5, 0.3333, 0.1134], ["N", 0.6667, 0.6667, 0.1134], ["N", 0.8333, 1.0, 0.1134], ["N", 0.6667, 0.1667, 0.1134], ["N", 0.8333, 0.5, 0.1134], ["N", 0.0, 0.8333, 0.1134], ["N", 1.0, 0.3333, 0.1134], ["Ga", 0.1667, 0.6667, 0.1515], ["Ga", 0.3333, 1.0, 0.1515], ["Ga", 0.1667, 0.1667, 0.1515], ["Ga", 0.3333, 0.5, 0.1515], ["Ga", 0.5, 0.8333, 0.1515], ["Ga", 0.5, 0.3333, 0.1515], ["Ga", 0.6667, 0.6667, 0.1515], ["Ga", 0.8333, 1.0, 0.1515], ["Ga", 0.6667, 0.1667, 0.1515], ["Ga", 0.8333, 0.5, 0.1515], ["Ga", 0.0, 0.8333, 0.1515], ["Ga", 1.0, 0.3333, 0.1515], ["N", 0.0, 0.5, 0.1639], ["N", 0.1667, 0.8333, 0.1639], ["N", 0.0, 0.0, 0.1639], ["N", 0.1667, 0.3333, 0.1639], ["N", 0.3333, 0.6667, 0.1639], ["N", 0.3333, 0.1667, 0.1639], ["N", 0.5, 0.5, 0.1639], ["N", 0.6667, 0.8333, 0.1639], ["N", 0.5, 0.0, 0.1639], ["N", 0.6667, 0.3333, 0.1639], ["N", 0.8333, 0.6667, 0.1639], ["N", 0.8333, 0.1667, 0.1639], ["Ga", 0.0, 0.5, 0.202], ["Ga", 0.1667, 0.8333, 0.202], ["Ga", 0.0, 0.0, 0.202], ["Ga", 0.1667, 0.3333, 0.202], ["Ga", 0.3333, 0.6667, 0.202], ["Ga", 0.3333, 0.1667, 0.202], ["Ga", 0.5, 0.5, 0.202], ["Ga", 0.6667, 0.8333, 0.202], ["Ga", 0.5, 0.0, 0.202], ["Ga", 0.6667, 0.3333, 0.202], ["Ga", 0.8333, 0.6667, 0.202], ["Ga", 0.8333, 0.1667, 0.202], ["N", 0.1667, 0.6667, 0.2144], ["N", 0.3333, 1.0, 0.2144], ["N", 0.1667, 0.1667, 0.2144], ["N", 0.3333, 0.5, 0.2144], ["N", 0.5, 0.8333, 0.2144], ["N", 0.5, 0.3333, 0.2144], ["N", 0.6667, 0.6667, 0.2144], ["N", 0.8333, 1.0, 0.2144], ["N", 0.6667, 0.1667, 0.2144], ["N", 0.8333, 0.5, 0.2144], ["N", 0.0, 0.8333, 0.2144], ["N", 1.0, 0.3333, 0.2144], ["H", 0.3333, 1.0, 0.2342], ["H", 0.1667, 0.1667, 0.2342], ["H", 0.3333, 0.5, 0.2342], ["H", 0.5, 0.8333, 0.2342], ["H", 0.6667, 0.6667, 0.2342], ["H", 0.6667, 0.1667, 0.2342], ["H", 0.8333, 0.5, 0.2342], ["H", 0.0, 0.8333, 0.2342], ["H", 1.0, 0.3333, 0.2342], ["O", 0.8717, 0.1968, 0.5826], ["O", 0.3732, 0.8881, 0.7151], ["O", 0.3824, 0.7262, 0.6523], ["O", 0.2064, 0.5031, 0.5711], ["O", 0.8716, 0.0992, 0.923], ["O", 0.6818, 0.8676, 0.9635], ["Sr", 0.7581, 0.9464, 0.6009], ["Sr", 0.42, 0.1968, 0.8725], ["O", 0.5012, 0.5676, 0.7047], ["Sr", 0.9624, 0.5022, 0.5904], ["O", 0.0505, 0.8845, 0.7053], ["O", 0.7849, 0.2016, 0.967], ["Sr", 0.1416, 0.8603, 0.8031], ["O", 0.883, 0.4924, 0.8149], ["O", 0.4751, 0.4449, 0.9655], ["O", 0.2622, 0.668, 0.8281], ["O", 0.9667, 0.9527, 0.8402], ["Sr", 0.4415, 0.9248, 0.8316], ["O", 0.6014, 0.6275, 0.8441], ["Sr", 0.097, 0.5036, 0.7953], ["Sr", 0.93, 0.6355, 0.9274], ["O", 0.2631, 0.9914, 0.8423], ["O", 0.4077, 0.2005, 0.698], ["Dy", 0.9611, 0.3226, 0.9394], ["Sr", 0.749, 0.827, 0.8176], ["Sr", 0.3444, 0.7728, 0.7597], ["O", 0.3734, 0.6776, 0.9649], ["Sr", 0.2527, 0.0423, 0.7315], ["O", 0.1738, 0.047, 0.6346], ["O", 0.4902, 0.3971, 0.9063], ["Dy", 0.6851, 0.4777, 0.8336], ["O", 0.1464, 0.4441, 0.9105], ["O", 0.756, 0.3052, 0.7018], ["Sr", 0.9881, 0.0154, 0.6724], ["O", 0.1849, 0.091, 0.7911], ["Sr", 0.6724, 0.0738, 0.7704], ["O", 0.5333, 0.9904, 0.5842], ["O", 0.0678, 0.6095, 0.6794], ["O", 0.3598, 0.4539, 0.6252], ["Sr", 0.5759, 0.638, 0.658], ["Sr", 0.2919, 0.3417, 0.7118], ["Dy", 0.8218, 0.5266, 0.7759], ["O", 0.1054, 0.2754, 0.6808], ["Sr", 0.2534, 0.3036, 0.9211], ["O", 0.0643, 0.9951, 0.965], ["Sr", 0.6407, 0.6296, 0.888], ["O", 0.0712, 0.6758, 0.7673], ["Dy", 0.1722, 0.1446, 0.8332], ["O", 0.6381, 0.4691, 0.6435], ["O", 0.0477, 0.5451, 0.9603], ["O", 0.4756, 0.1349, 0.9753], ["O", 0.084, 0.1409, 0.7358], ["O", 0.6314, 0.2594, 0.8449], ["Sr", 0.9289, 0.2315, 0.7163], ["Sr", 0.0738, 0.8747, 0.8755], ["O", 0.3502, 0.2117, 0.583], ["Sr", 0.9317, 0.0892, 0.8786], ["Sr", 0.7014, 0.2075, 0.6133], ["O", 0.2932, 0.5066, 0.7711], ["Sr", 0.9793, 0.829, 0.6135], ["O", 0.3867, 0.2985, 0.755], ["Sr", 0.8314, 0.4637, 0.665], ["O", 0.4182, 0.3153, 0.8244], ["O", 0.8027, 0.8516, 0.6383], ["O", 0.8786, 0.8253, 0.9063], ["O", 0.5884, 0.7305, 0.5795], ["Dy", 0.5441, 0.6521, 0.9494], ["Sr", 0.1574, 0.4774, 0.6566], ["Sr", 0.3767, 0.5162, 0.822], ["O", 0.6919, 0.3507, 0.5814], ["Sr", 0.5434, 0.8046, 0.7072], ["O", 0.9346, 0.4068, 0.6302], ["O", 0.5932, 0.8262, 0.7532], ["O", 0.8366, 0.6472, 0.5824], ["Sr", 0.0975, 0.5346, 0.8675], ["O", 0.1746, 0.1495, 0.8795], ["O", 0.1316, 0.3154, 0.9622], ["Dy", 0.1485, 0.2587, 0.773], ["O", 0.7955, 0.686, 0.9607], ["O", 0.9073, 0.2871, 0.8669], ["Sr", 0.875, 0.8957, 0.734], ["O", 0.4733, 0.7009, 0.9151], ["O", 0.7838, 0.9894, 0.7025], ["Sr", 0.0068, 0.6648, 0.7206], ["O", 0.3928, 0.9835, 0.7847], ["Sr", 0.5911, 0.4862, 0.5997], ["Sr", 0.5822, 0.317, 0.9392], ["Sr", 0.4025, 0.2592, 0.6532], ["O", 0.1457, 0.7166, 0.9017], ["O", 0.1635, 0.7891, 0.5841], ["Sr", 0.8279, 0.2427, 0.8228], ["O", 0.6717, 0.9971, 0.8139], ["Sr", 0.3441, 0.0122, 0.606], ["O", 0.7825, 0.6074, 0.7386], ["O", 0.5611, 0.1474, 0.9041], ["Sr", 0.1644, 0.2215, 0.6059], ["O", 0.7919, 0.5314, 0.8719], ["O", 0.6505, 0.3037, 0.7716], ["Sr", 0.2529, 0.8334, 0.673], ["O", 0.1305, 0.3077, 0.8174], ["O", 0.7047, 0.6055, 0.7947], ["O", 0.503, 0.1123, 0.6431], ["O", 0.8193, 0.392, 0.9231], ["Dy", 0.2528, 0.6437, 0.9276], ["Sr", 0.6264, 0.0231, 0.9344], ["Sr", 0.5404, 0.5826, 0.7572], ["O", 0.9401, 0.2564, 0.7693], ["Dy", 0.883, 0.9244, 0.942], ["O", 0.9879, 0.9969, 0.5835], ["Sr", 0.5611, 0.0992, 0.6872], ["Dy", 0.4326, 0.2074, 0.7892], ["Sr", 0.6065, 0.3687, 0.7256], ["Sr", 0.3785, 0.6662, 0.6069], ["Dy", 0.746, 0.3174, 0.8833]]}, "definitions": "The barrier for holes is the channel's valence edge less the insulator's, and that for electrons is the insulator's conduction edge less the channel's. By our own rule, the glass's valence edge passes over one filled level for every 20 anions, which in oxides usually puts it 0.2 to 0.7 eV under the highest, and with nitrogen can put it further. Its conduction edge passes over up to as many empty levels that are spread over fewer than ten atoms.", "run_times": ["r²SCAN and HSE06 on the channel's crystal in our DFT code (4 atoms): 11 s on 16 vCPUs (Intel Xeon).", "melt, quench and vibrations of the glass with PET-MAD, 6 runs (105 atoms): 1,818 to 2,003 s each on 4 vCPUs (AMD EPYC).", "r²SCAN relaxation of the glass in our DFT code, 6 runs (105 atoms): 245 to 2,579 s each on 16 vCPUs (Intel Xeon).", "levels of the glass in our DFT code, once with HSE06 and twice with dielectric-dependent PBE0, 6 runs (105 atoms): 452 to 1,452 s each on 16 vCPUs (Intel Xeon).", "melt and quench of the insulator on the channel with PET-MAD, 10 runs (282 atoms): 1,209 to 2,496 s each on 16 vCPUs (AMD EPYC).", "r²SCAN relaxation of the stack in our DFT code, 10 runs (372 atoms): 518 to 2,574 s each on 16 vCPUs (Intel Xeon)."]}